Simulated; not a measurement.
{"formula": "Sc7Ni2S2", "space_group": "Imm2", "property": "magnetic moments under pressure", "method": {"name": "r²SCAN, from cells of slightly less and more volume with the shape and atoms relaxed, at 0 K", "program": "dft", "known_error": "In our tests of r²SCAN on three strongly magnetic metals, the net moment's fall with pressure was within 12% of the measured one in two of them, but three times too small in YFe₂, and in 29 crystals whose d ln m/d ln V was 1 or more, another meta-GGA found no magnetic order in half, and typically differed by a factor of two in the rest."}, "caution": "The crystal's structure or ground state is in some doubt; see the notes after the results.", "structure": {"cell": {"a": 3.526, "b": 13.664, "c": 8.539}, "sites": [["Sc", "2a", 0, 0, 0], ["Sc", "4d", 0, 0.1203, 0.4007], ["Sc", "4d", 0, 0.3163, 0.6117], ["Sc", "4d", 0, 0.3662, 0.2486], ["Ni", "4d", 0, 0.2381, 0.9162], ["S", "2a", 0, 0, 0.6489], ["S", "2b", 0, 0.5, 0.7451]], "relaxed_in": "r²SCAN", "starting_structure": "a calculated one, made by putting other elements into a structure from the Materials Project or the Crystallography Open Database and relaxing it with the learned potential PET-OMat"}, "values": {"log_moment_slope_with_log_volume": 3.07, "hydrostatic_bulk_modulus_GPa": 87.6}, "ground_state": {"method": "r²SCAN", "program": "dft", "energy_above_hull_meV_per_atom": 1, "magnetic_order": "ferromagnetic", "kind_of_order_is_decided_in_this_method": false}, "notes_on_the_results": {"notes": ["With 2% less and more volume (steps of 0.02 in ln V), and the shape and atoms relaxed, in the same magnetic order, the pressure changes by +1.83 and −1.68 GPa, which is a bulk modulus of 87.6 GPa. Each 1% of volume changes a by 0.28%, b by 0.27% and c by 0.45%.", "The integral of the spin density's size, which is 0.07 μB per atom, changes by −5.80% when squeezed and by +6.49% when stretched, so d ln m/d ln V is 3.07. The net moment changes by −0.029 and +0.032 μB per formula unit.", "The remaining notes are on the crystal's structure and ground state.", "The magnetic order is undecided, since the lowest states are too close to rank with confidence. DFT often gives a metal weak moments that the real one lacks, so this one's may not be real."]}, "run_times": {"this_property": ["r²SCAN relaxation in a fixed cell, 6 runs (11 atoms, 432 k-points, spin-polarised): from 83 s (2 steps) to 5.8 min (4 steps) on 16 vCPUs (Intel Xeon), summing to 18 min."]}}